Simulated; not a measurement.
{"formula": "SrCu5", "space_group": "P6/mmm", "property": "shifts of the vibrations at Γ with pressure", "method": {"name": "harmonic modes at Γ, from force constants by perturbation theory in r²SCAN, in cells with 2% less and more volume, with the shape and atoms relaxed", "program": "The DFT code, with our own scripts for the modes and their slopes", "known_error": "In our only test on a metal, Sb, the slope was nearly twice the measured one, while in 14 insulators without moments, half of 62 measured slopes, all under 10 cm⁻¹ per GPa, were met within 0.4."}, "notes": ["A Grüneisen parameter is −d ln ν/d ln V, and a slope is that times the frequency over the bulk modulus, both at zero pressure and 0 K.", "In our tests, two codes' Grüneisen parameters differed by up to 0.15 for lines above 170 cm⁻¹, and mostly by up to 0.4 for those from 90 to 150, and none under 90 was compared. For a line near 90 cm⁻¹ that pressure softens fast, they were −5.9 and −4.4.", "In our tests on 20 non-magnetic metals in r²SCAN, 1.5 times the k-points along each axis changed the highest line's Grüneisen parameter by 3% or less in 18, and by 10 and 14% in the other two.", "The k-points can move a metal's low modes far: in our tests a denser mesh raised one by half in one metal, and made a large imaginary one real in another."], "caution": "Some of these results are doubtful; see the notes after them.", "values": {"highest_mode_slope_cm-1_per_GPa": 5.5, "highest_mode_gruneisen_parameter": 2.06, "least_gruneisen_parameter_of_modes_from_50_cm-1": 0.3, "modes": [{"frequency_cm-1": 82, "symmetry": "A2u", "allowed_in": "infrared", "gruneisen_parameter": 1.3, "slope_cm-1_per_GPa": 1.1, "kinetic_energy_and_motion": "Sr 77%, Cu 23%"}, {"frequency_cm-1": 123, "symmetry": "E2g", "allowed_in": "Raman", "gruneisen_parameter": 1.8, "slope_cm-1_per_GPa": 2.5, "kinetic_energy_and_motion": "Cu 100%"}, {"frequency_cm-1": 127, "symmetry": "E1u", "allowed_in": "infrared", "gruneisen_parameter": 2.2, "slope_cm-1_per_GPa": 3.1, "kinetic_energy_and_motion": "Cu 65%, Sr 35%"}, {"frequency_cm-1": 132, "symmetry": "B1u", "allowed_in": "neither Raman nor infrared", "gruneisen_parameter": 0.3, "slope_cm-1_per_GPa": 0.5, "kinetic_energy_and_motion": "Cu 100%"}, {"frequency_cm-1": 134, "symmetry": "E1u", "allowed_in": "infrared", "gruneisen_parameter": 1.6, "slope_cm-1_per_GPa": 2.4, "kinetic_energy_and_motion": "Cu 83%, Sr 17%"}, {"frequency_cm-1": 166, "symmetry": "E2u", "allowed_in": "neither Raman nor infrared", "gruneisen_parameter": 2.0, "slope_cm-1_per_GPa": 3.6, "kinetic_energy_and_motion": "Cu 100%"}, {"frequency_cm-1": 187, "symmetry": "B1g", "allowed_in": "neither Raman nor infrared", "gruneisen_parameter": 1.96, "slope_cm-1_per_GPa": 4.0, "kinetic_energy_and_motion": "Cu 100%"}, {"frequency_cm-1": 192, "symmetry": "E1u", "allowed_in": "infrared", "gruneisen_parameter": 1.84, "slope_cm-1_per_GPa": 3.9, "kinetic_energy_and_motion": "Cu 73%, Sr 27%"}, {"frequency_cm-1": 207, "symmetry": "B2u", "allowed_in": "neither Raman nor infrared", "gruneisen_parameter": 2.96, "slope_cm-1_per_GPa": 6.7, "kinetic_energy_and_motion": "Cu 100%"}, {"frequency_cm-1": 244, "symmetry": "A2u", "allowed_in": "infrared", "gruneisen_parameter": 2.06, "slope_cm-1_per_GPa": 5.5, "kinetic_energy_and_motion": "Cu 99%"}], "bulk_modulus_GPa": 91, "percent_change_of_axes_for_1_percent_of_volume": {"a": 0.4, "c": 0.2}}, "structure": {"cell": {"a": 5.222, "c": 3.979}, "sites": [["Sr", "1a", 0, 0, 0], ["Cu", "2c", "1/3", "2/3", 0], ["Cu", "3g", 0.5, 0, 0.5]], "relaxed_in": "r²SCAN", "starting_structure": "a measured one from the Crystallography Open Database"}, "ground_state": {"method": "r²SCAN", "program": "dft", "energy_above_hull_meV_per_atom": 0, "magnetic_order": "none"}, "notes_on_the_results": {"notes": ["If it's really a metal, free electrons largely hide the infrared lines.", "A separate calculation of its harmonic spectrum, by frozen waves, found no imaginary mode at its own wavevectors."]}, "run_times": {"this_property": ["r²SCAN relaxation in a fixed cell, 7 runs (6 atoms, 1,300 k-points, 1 step): 5 to 7 s each on 16 vCPUs (AMD EPYC), summing to 44 s.", "r²SCAN DFPT Γ-point phonons with their ground state, 3 runs (6 atoms, 1,300 k-points): 8.6 to 9.2 min each on 16 vCPUs (AMD EPYC), summing to 27 min.", "Together these used 7.3 vCPU-hours."]}}